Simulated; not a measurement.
{"formula": "LaGd3Cr4O12", "space_group": "Pm", "property": "relaxed structure and formation energy", "method": {"name": "r²SCAN+U (U = 1 eV on Cr)", "program": "dft", "known_error": "On oxides and halides with a U in our tests, it missed measured formation enthalpies by 0.03 eV per atom and volumes by 1% on average. Its competing phases and elements may have used any of our builds. Put on one zero, their energies agreed within 0.13 meV per atom in nine of ten, but about one magnetic run in fifty ended in another state."}, "notes": ["A learned potential took the relaxation's first steps, and DFT finished it. No distortion of lower symmetry was looked for, except any that an order of spins or orbitals brings, so the crystal may be unstable against one.", "The hull is built from a list of measured and predicted phases of these elements, in the same method. Most of those were relaxed by a learned potential and then loosely by DFT, which in a few left the potential's cell as it was.", "The energies of the metals with a U, and of O₂, F₂ and Cl₂, each have a shift that is fitted to measured formation enthalpies.", "A label such as Gd1 counts that element's sites, in the structure's order.", "Our list of phases has no other structure of this formula, so none was compared.", "In our tests on oxides, the gap in r²SCAN with a U missed measured ones by 0.5 eV on average, and was about as often too wide as too narrow.", "r²SCAN+U can choose the wrong magnetic order, or give one to a crystal that really has none."], "caution": "Some of these results are doubtful; see the notes after them.", "structure": {"cell": {"a": 5.367, "b": 7.663, "c": 5.527, "beta": 90.07}, "sites": [["La", "1a", 0.0001, 0, -0.0015], ["Gd", "1a", 0.4771, 0, 0.5097], ["Gd", "1b", 0.5043, 0.5, 0.3996], ["Gd", "1b", 0.9774, 0.5, 0.8956], ["Cr", "2c", 0.4903, 0.2531, 0.9553], ["Cr", "2c", 0.9925, 0.2525, 0.4536], ["O", "1a", 0.5639, 0, 0.9257], ["O", "1a", 0.8969, 0, 0.441], ["O", "1b", 0.0862, 0.5, 0.4806], ["O", "1b", 0.395, 0.5, 0.9862], ["O", "2c", 0.199, 0.21, 0.7445], ["O", "2c", 0.2943, 0.2044, 0.2552], ["O", "2c", 0.6968, 0.3013, 0.6616], ["O", "2c", 0.7888, 0.3017, 0.1593]], "relaxed_in": "r²SCAN+U (U = 1 eV on Cr)", "before_relaxation": {"source": "a guess, made by putting other elements into another crystal's structure, and relaxing or resizing it with learned potentials", "space_group": "Pm", "cell": {"a": 5.366, "b": 7.667, "c": 5.54, "beta": 90.08}, "sites": [["La", "1a", 0, 0, 0], ["Gd", "1a", 0.4768, 0, 0.5106], ["Gd", "1b", 0.5053, 0.5, 0.3986], ["Gd", "1b", 0.9769, 0.5, 0.8952], ["Cr", "2c", 0.4903, 0.2532, 0.9553], ["Cr", "2c", 0.9928, 0.2525, 0.4538], ["O", "1a", 0.5666, 0, 0.9242], ["O", "1a", 0.8954, 0, 0.4394], ["O", "1b", 0.0884, 0.5, 0.4829], ["O", "1b", 0.3931, 0.5, 0.9879], ["O", "2c", 0.1981, 0.2086, 0.7455], ["O", "2c", 0.2949, 0.2037, 0.2556], ["O", "2c", 0.696, 0.3021, 0.6612], ["O", "2c", 0.7901, 0.3023, 0.1586]]}}, "values": {"formation_energy_eV_per_atom": -3.169, "energy_above_hull_meV_per_atom": 7, "band_gap_eV": 2.92, "gap_is_direct": false, "least_direct_gap_eV": 2.96, "density_g_per_cm3": 7.38, "volume_Å3_per_atom": 11.36, "magnetic_order": "ferrimagnetic", "kind_of_order_is_decided_in_this_method": false, "net_moment_μB_per_formula_unit": 7.0, "dimensions_of_bonding": 3, "is_polar": true, "nearest_neighbours_Å": {"Cr–O": 1.97, "Gd–O": 2.29, "La–O": 2.38}, "neighbours": {"La": "8 O at 2.38 to 2.72 Å [2 more O at 3.05 to 3.13 Å]", "Gd1, Gd2 and Gd3": "8 O at 2.29 to 2.72 Å [1 more O at 3.14 to 3.17 Å]", "Cr1 and Cr2": "6 O at 1.97 to 2.00 Å [CrO₆ octahedron, angles 87 to 94°]", "O1 and O2": "2 Cr at 1.99 to 2.00 Å (150 to 155° apart), 1 Gd at 2.29 to 2.35 Å and 1 La at 2.38 to 2.51 Å", "O3 and O4": "2 Cr at 1.97 Å (148 to 149° apart) and 2 Gd at 2.29 to 2.37 Å", "O5": "2 Cr at 1.98 Å (153° apart), 1 La at 2.39 Å and 2 Gd at 2.55 and 2.66 Å", "O6": "2 Cr at 1.99 and 2.00 Å (148° apart), 2 Gd at 2.32 and 2.65 Å and 1 La at 2.64 Å", "O7": "2 Cr at 2.00 Å (151° apart) and 3 Gd (1 at 2.34, 1 at 2.50 and 1 at 2.72 Å)", "O8": "2 Cr at 1.99 and 2.00 Å (150° apart), 2 Gd at 2.34 and 2.53 Å and 1 La at 2.72 Å"}, "shortest_distances_of_other_pairs_Å": {"Gd–Cr": 3.09, "La–Cr": 3.17, "La–Gd": 3.72, "Gd–Gd": 3.73, "Cr–Cr": 3.78}, "lowest_mixture_of_other_formulas": [{"formula": "GdCrO3", "space_group": "Pnma", "share_of_atoms": 0.75, "formation_energy_eV_per_atom": -3.168, "structure_is_from": "the Materials Project"}, {"formula": "LaCrO3", "space_group": "Pnma", "share_of_atoms": 0.25, "formation_energy_eV_per_atom": -3.199, "structure_is_from": "the Materials Project"}], "energy_above_that_mixture_meV_per_atom": 7}, "notes_on_the_results": {"notes": ["Through its 8 O, La shares faces with 2 Cr, edges with 4 Gd and 4 Cr, and corners with 6 Gd and 2 Cr. Through its 8 O, Gd1 shares faces with 2 Cr, edges with 2 La, 2 Gd and 4 Cr, and corners with 2 La, 4 Gd and 2 Cr. Through its 8 O, Gd2 shares faces with 2 Cr, edges with 4 Gd and 4 Cr, and corners with 4 La, 2 Gd and 2 Cr. Through its 8 O, Gd3 shares faces with 2 Cr, edges with 2 La, 2 Gd and 4 Cr, and corners with 6 Gd and 2 Cr. Through its 6 O, Cr1 shares faces with 2 Gd, edges with 2 La and 2 Gd, and corners with 2 Gd and 6 Cr (Cr–O–Cr 148 to 155°). Through its 6 O, Cr2 shares faces with 1 La and 1 Gd, edges with 4 Gd, and corners with 1 La, 1 Gd and 6 Cr (Cr–O–Cr 148 to 153°).", "The formation energy is relative to double hcp La, ferromagnetic hcp Gd, Cr's fitted energy and O₂'s fitted energy.", "The relaxed crystal is itself among the listed phases, one built by analogy with a form of LaSm₃Cr₄O₁₂.", "The magnetic order is undecided, since the lowest states are too close to rank with confidence.", "Occupations of the d shells' natural orbitals, out of 1 for each spin, with U = 1 eV on Cr: Cr1, majority 0.98 × 3, 0.30 × 2 and minority 0.24 × 2, 0.11, 0.10 × 2; Cr2, majority 0.98 × 3, 0.30 × 2 and minority 0.24 × 2, 0.11, 0.10 × 2.", "The band gap runs from the top of the valence bands at the zone-boundary point k = (0.5, 0, −0.5) in the majority spin to the bottom of the conduction bands at Γ in the other. The least direct gap within one spin lies at the zone-boundary point k = (0.5, 0, −0.5). Here k is in the reciprocal axes of the conventional cell."]}, "run_times": {"relaxation_and_ground_state": ["The learned potential PET-OMat, first guess at the structure, which DFT may not use (20 atoms): 10 s on 4 vCPUs (AMD EPYC).", "r²SCAN+U single point, 18 runs (20 atoms, spin-polarised): from 22 s (36 k-points, light settings) to 64 s (36 k-points) on 4 vCPUs (Intel Xeon), summing to 11 min.", "r²SCAN+U single point, 46 runs (spin-polarised): from 8 s (20 atoms, 36 k-points, light settings) to 1.8 min (20 atoms, 200 k-points) on 16 vCPUs (Intel Xeon), summing to 19 min.", "r²SCAN+U relaxation, 4 runs (spin-polarised, 5 steps): from 25 s to 49 s (both of those: 20 atoms, 36 k-points) on 16 vCPUs (Intel Xeon), summing to 2.3 min.", "r²SCAN+U single point with band energies, 2 runs (20 atoms, 200 k-points, spin-polarised): 90 s (bands at 53 k-points) and 2.1 min (bands at 155 k-points) on 16 vCPUs (Intel Xeon).", "Together these used 7.4 vCPU-hours."]}}